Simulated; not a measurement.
{"material": "ZrO2 with Al on 6.25% of the cation sites and Ta on 6.25% of the cation sites, as a (001) film at -2% biaxial strain", "wanted": "its permittivity, stiffness and piezoelectric constants", "series": ["Fluorite oxides with 2 Al on cation sites and 2 Ta on cation sites, in a cell of 32 formula units, as a (001) film at -2% strain: the host changes", "ZrO2 with 2 X on cation sites and 2 Ta on cation sites, in a cell of 32 formula units, as a (001) film at -2% strain: the element X changes", "ZrO2 with 2 Al on cation sites and 2 Ta on cation sites, in a cell of 32 formula units, as a (001) film: the strain changes"], "method": "Plane-wave PAW DFT in our DFT code, at 0 K, in a neutral periodic cell of 32 formula units, Zr28Al2Ta2O64, with a smooth cutoff centred at 570 eV (510 in HSE06). Structures were searched with the learned potential PET-MAD, and relaxed on the forces of r²SCAN+rVV10. The cations are in one fixed quasi-random arrangement. The search for the tetragonal phase leans against forms in which Hf and Zr lose their eighth bond, so such a form can lie lower. The film is a bulk cell with no surfaces, whose plane is held at this strain from the same composition's stress-free polar phase (positive is tensile). It can stretch and shear out of that plane. The other phases are clamped to that plane, each in the lowest of the orientations that fit it best. One that wasn't found may last in an orientation that fits less well. Values in r²SCAN, PBEsol and LDA are each relaxed again in that functional, on its own lattice. Gaps are between the last filled and the first empty level on four k-points that include Γ, after a search for lower electronic states, and HSE06's are on the r²SCAN+rVV10 structures. Optical permittivities and Born charges are by perturbation theory, on k-points that our DFT code refines. The ions' harmonic response, the stiffness and the Berry phases are by finite differences on the k-point (¼, ¼, ¼).", "definitions": "Permittivities are relative and at fixed strain, stiffnesses are at fixed field, and piezoelectric constants are the proper ones. All are those of one domain, with no part from moving walls, hopping defects or a change of phase. Axes 1, 2 and 3 are x, y and z, which lie along or near each cell's a, b and c. In the polar phase a is the long axis, and c points along the polarisation as counted from the fluorite structure. The tetragonal phase has a cell like the fluorite's, and its fourfold axis is that of its largest shift, which is usually a. d33f is along the normal of the film, with the plane across it clamped. A mean is a third of the trace. Stiffnesses are the slopes of the stress in the strained state, and C13 is that of σ3. The effective polar frequency is that at which one vibration with all the Born charges' strength would give the ions' part of the permittivity. The shifts are means along axis 3, for a field or a strain along it, and linearity is tested only there. Coordinations are Hoppe's effective ones.", "known_errors": ["Mean errors of r²SCAN+rVV10 against measurements at room temperature, with marks that were set beforehand: monoclinic and polar fluorites' static permittivity, 17% on 4 values (mark 25%); bulk yttria-stabilised zirconia's static permittivity, 21% on 4 values (mark 20%) and 44% on 1 change with doping, which misses; doped tetragonal and cubic films' static permittivity, 41% on 6 values (mark 25%), which misses; yttria-stabilised zirconia's optical permittivity, 9% on 1 value (mark 10%).", "For HfO2 and its alloys alone, the sizes were off by these amounts: static permittivity −31 to +145% (8 values).", "For ZrO2 and its alloys alone, the sizes were off by these amounts: static permittivity −11 to +27% (6 values); optical permittivity +9% (1 value).", "Laboratories differ by up to about half on these permittivities. Stiffnesses, piezoelectric constants, strained films and uncompensated vacancies weren't checked against measurements.", "Against denser k-meshes, in one or two doped cells, the semilocal permittivities, stiffnesses and e33 moved by 0.2% at most, and the shears' e by under 2%, but the one k-point splits tetragonal HfO2's two equal principal values by up to 6%.", "In 16 polar cells VASP, along our DFT code's patterns of shifts, differed on average by 2.9% in the ions' part of ε33, 3.7% in e33 and 0.6% in C33.", "In 3 doped hafnias, the standard deviation between two or three quasi-random arrangements was 0 to 2% in the monoclinic phase's mean static permittivity, 1 to 5% in the polar one's, 18 to 39% in the tetragonal one's and 7 to 43% in e33.", "In 5 doped zirconias, the standard deviation between two or three quasi-random arrangements was 0 to 1% in the monoclinic phase's mean static permittivity, 1 to 10% in the polar one's, 2 to 7% in the tetragonal one's and 3 to 32% in e33."], "doubts": ["Some of these results are doubtful; see the notes after them."], "phases": {"polar orthorhombic (Pca2₁)": {"mean_static_permittivity": {"r²SCAN+rVV10": 23.7, "r²SCAN": 25.0, "PBEsol": 24.9, "LDA": 23.6}, "static_permittivity_normal_to_the_film": {"r²SCAN+rVV10": 26.9, "r²SCAN": 28.8, "PBEsol": 28.2, "LDA": 26.6}, "static_permittivity_11_22_33": {"r²SCAN+rVV10": [20.0, 24.2, 26.9], "r²SCAN": [20.7, 25.5, 28.8], "PBEsol": [20.7, 25.9, 28.2], "LDA": [19.6, 24.5, 26.6]}, "mean_optical_permittivity": {"r²SCAN+rVV10": 5.02, "r²SCAN": 5.0, "PBEsol": 5.48, "LDA": 5.46}, "e33_C_per_m2": {"r²SCAN+rVV10": -0.9, "r²SCAN": -0.56, "PBEsol": -1.0, "LDA": -1.27}, "e31_C_per_m2": {"r²SCAN+rVV10": -1.35, "r²SCAN": -1.69, "PBEsol": -1.33, "LDA": -1.02}, "e32_C_per_m2": {"r²SCAN+rVV10": -2.07, "r²SCAN": -2.13, "PBEsol": -2.07, "LDA": -2.05}, "e15_C_per_m2": {"r²SCAN+rVV10": -0.19, "r²SCAN": -0.3, "PBEsol": -0.15, "LDA": -0.09}, "e24_C_per_m2": {"r²SCAN+rVV10": 0.74, "r²SCAN": 0.66, "PBEsol": 0.87, "LDA": 0.88}, "d33f_pm_per_V": {"r²SCAN+rVV10": -2.32, "r²SCAN": -1.4, "PBEsol": -2.62, "LDA": -3.17}, "C11_C22_C33_GPa": {"r²SCAN+rVV10": [424, 385, 397], "r²SCAN": [403, 385, 395], "PBEsol": [407, 375, 395], "LDA": [441, 393, 412]}, "C23_C13_C12_GPa": {"r²SCAN+rVV10": [148, 127, 183], "r²SCAN": [149, 123, 171], "PBEsol": [145, 126, 178], "LDA": [153, 142, 199]}, "C44_C55_C66_GPa": {"r²SCAN+rVV10": [88, 91, 119], "r²SCAN": [85, 84, 97], "PBEsol": [81, 85, 124], "LDA": [86, 92, 132]}, "gap_eV": {"r²SCAN+rVV10": 4.12, "r²SCAN": 4.14, "PBEsol": 3.62, "LDA": 3.6, "HSE06": 5.25}, "lattice_constants_A": {"r²SCAN+rVV10": [5.167, 4.919, 5.122], "r²SCAN": [5.189, 4.93, 5.133], "PBEsol": [5.152, 4.912, 5.112], "LDA": [5.103, 4.877, 5.076]}, "what_explains_them_in_r²SCAN+rVV10": {"angles_deg": [90.9, 89.3, 90.0], "volume_per_cation_site_A3": 32.54, "density_g_per_cm3": 6.369, "by_element": {"Al": {"coordination": 5.3, "bond_A": 1.921, "bader_charge_e": 2.6, "mean_born_charge_e": 3.45, "shift_against_O_pm_per_MV_per_cm": 0.1, "shift_against_O_pm_per_percent_of_strain": -1.72}, "Zr": {"coordination": 6.7, "bond_A": 2.127, "bader_charge_e": 2.69, "mean_born_charge_e": 5.36, "shift_against_O_pm_per_MV_per_cm": 0.93, "shift_against_O_pm_per_percent_of_strain": -0.77}, "Ta": {"coordination": 6.6, "bond_A": 2.03, "bader_charge_e": 3.03, "mean_born_charge_e": 6.2, "shift_against_O_pm_per_MV_per_cm": 0.65, "shift_against_O_pm_per_percent_of_strain": -0.37}, "O": {"coordination": 3.3, "bond_A": 2.103, "bader_charge_e": -1.35, "mean_born_charge_e": -2.65}}, "mean_stress_in_the_plane_GPa": -8.9, "anions'_mean_polar_shift_A": 0.279, "effective_polar_frequency_per_cm": 321, "ions'_part_of_the_permittivity_33": {"linear": 21.9, "between fields of ±1 MV/cm": 22.0}, "with_the_ions_clamped": {"e33_C_per_m2": 0.64, "C33_GPa": 444}, "ions'_part_of_e33_C_per_m2": {"linear": -1.54, "between strains of ±0.5%": -1.54}}}, "tetragonal (P4₂/nmc)": {"orientation": "It has its fourfold axis in the film's plane.", "mean_static_permittivity": {"r²SCAN+rVV10": 36.2, "r²SCAN": 36.9, "PBEsol": 38.2, "LDA": 37.3}, "static_permittivity_normal_to_the_film": {"r²SCAN+rVV10": 48.9, "r²SCAN": 50.5, "PBEsol": 51.7, "LDA": 48.6}, "static_permittivity's_principal_values": {"r²SCAN+rVV10": [18.7, 40.0, 49.8], "r²SCAN": [18.5, 40.6, 51.8], "PBEsol": [20.1, 42.3, 52.3], "LDA": [20.3, 42.2, 49.3]}, "mean_optical_permittivity": {"r²SCAN+rVV10": 5.03, "r²SCAN": 5.0, "PBEsol": 5.49, "LDA": 5.52}, "gap_eV": {"r²SCAN+rVV10": 4.21, "r²SCAN": 4.24, "PBEsol": 3.7, "LDA": 3.66, "HSE06": 5.34}, "lattice_constants_A": {"r²SCAN+rVV10": [5.167, 4.919, 5.117], "r²SCAN": [5.189, 4.93, 5.13], "PBEsol": [5.152, 4.912, 5.107], "LDA": [5.103, 4.877, 5.059]}, "share_of_Hf_and_Zr_with_eight_bonds_of_those_that_vacancies_allow": {"r²SCAN+rVV10": 0.79, "r²SCAN": 0.75, "PBEsol": 0.75, "LDA": 1.0}, "what_explains_them_in_r²SCAN+rVV10": {"angles_deg": [89.8, 88.9, 90.0], "volume_per_cation_site_A3": 32.51, "density_g_per_cm3": 6.375, "by_element": {"Al": {"coordination": 4.0, "bond_A": 1.804, "bader_charge_e": 2.59, "mean_born_charge_e": 3.26, "shift_against_O_pm_per_MV_per_cm": 1.29}, "Zr": {"coordination": 6.6, "bond_A": 2.131, "bader_charge_e": 2.69, "mean_born_charge_e": 5.41, "shift_against_O_pm_per_MV_per_cm": 1.72}, "Ta": {"coordination": 6.1, "bond_A": 2.007, "bader_charge_e": 3.04, "mean_born_charge_e": 6.34, "shift_against_O_pm_per_MV_per_cm": 1.52}, "O": {"coordination": 3.1, "bond_A": 2.093, "bader_charge_e": -1.35, "mean_born_charge_e": -2.67}}, "mean_stress_in_the_plane_GPa": -8.9, "anions'_mean_tetragonal_shift_along_a_b_c_A": [0.29, 0.03, 0.06], "effective_polar_frequency_per_cm": 249, "ions'_part_of_the_permittivity_33": {"linear": 43.7, "between fields of ±1 MV/cm": 44.0}}}, "monoclinic (P2₁/c)": {"orientation": "It has its long axis (when stress-free) along the film's normal and its twofold axis in the film's plane.", "mean_static_permittivity": {"r²SCAN+rVV10": 19.4, "r²SCAN": 19.7, "PBEsol": 20.1, "LDA": 19.1}, "static_permittivity_normal_to_the_film": {"r²SCAN+rVV10": 16.3, "r²SCAN": 16.6, "PBEsol": 16.9, "LDA": 16.0}, "static_permittivity's_principal_values": {"r²SCAN+rVV10": [16.1, 20.8, 21.2], "r²SCAN": [16.3, 21.3, 21.6], "PBEsol": [16.7, 21.6, 22.1], "LDA": [15.8, 20.3, 21.0]}, "mean_optical_permittivity": {"r²SCAN+rVV10": 4.89, "r²SCAN": 4.85, "PBEsol": 5.31, "LDA": 5.3}, "gap_eV": {"r²SCAN+rVV10": 3.98, "r²SCAN": 4.0, "PBEsol": 3.44, "LDA": 3.43, "HSE06": 5.07}, "lattice_constants_A": {"r²SCAN+rVV10": [5.167, 4.919, 5.34], "r²SCAN": [5.189, 4.93, 5.369], "PBEsol": [5.152, 4.912, 5.343], "LDA": [5.103, 4.877, 5.297]}, "what_explains_them_in_r²SCAN+rVV10": {"angles_deg": [97.5, 89.7, 90.0], "volume_per_cation_site_A3": 33.64, "density_g_per_cm3": 6.162, "by_element": {"Al": {"coordination": 5.5, "bond_A": 1.939, "bader_charge_e": 2.6, "mean_born_charge_e": 3.52, "shift_against_O_pm_per_MV_per_cm": 0.64}, "Zr": {"coordination": 6.6, "bond_A": 2.121, "bader_charge_e": 2.68, "mean_born_charge_e": 5.29, "shift_against_O_pm_per_MV_per_cm": 0.45}, "Ta": {"coordination": 6.6, "bond_A": 2.029, "bader_charge_e": 3.04, "mean_born_charge_e": 6.33, "shift_against_O_pm_per_MV_per_cm": 0.39}, "O": {"coordination": 3.3, "bond_A": 2.101, "bader_charge_e": -1.35, "mean_born_charge_e": -2.62}}, "mean_stress_in_the_plane_GPa": -7.2, "effective_polar_frequency_per_cm": 361, "ions'_part_of_the_permittivity_33": {"linear": 11.7, "between fields of ±1 MV/cm": 11.7}}}}, "changes": {"from": "ZrO2 with Al on 6.25% of the cation sites and Ta on 6.25% of the cation sites, as a (001) film at 0% biaxial strain", "the polar phase's static permittivity normal to the film": {"r²SCAN+rVV10": -2.5, "r²SCAN": -2.4, "PBEsol": -1.5, "LDA": -0.8, "methods_agree_on_the_sign": "yes"}, "the polar phase's e33, in C/m²": {"r²SCAN+rVV10": 0.89, "r²SCAN": 1.17, "PBEsol": 0.67, "LDA": 0.57, "methods_agree_on_the_sign": "yes"}, "the polar phase's d33 with its plane clamped, in pm/V": {"r²SCAN+rVV10": 2.44, "r²SCAN": 3.28, "PBEsol": 2.0, "LDA": 1.72, "methods_agree_on_the_sign": "yes"}, "the tetragonal phase's static permittivity normal to the film, with its fourfold axis in the film's plane": {"r²SCAN+rVV10": 1.3, "r²SCAN": 2.6, "PBEsol": 0.1, "LDA": 2.9, "methods_agree_on_the_sign": "too close to tell", "note": "In at least one method the other case's tetragonal cell is far from its pure phase."}, "the monoclinic phase's static permittivity normal to the film, with its long axis (when stress-free) along the film's normal and its twofold axis in the film's plane": {"r²SCAN+rVV10": -0.6, "r²SCAN": -0.6, "PBEsol": -0.6, "LDA": -0.5, "methods_agree_on_the_sign": "yes"}}, "r²SCAN+rVV10_structure_of_the_polar_phase": {"cell_A": [[10.334, 0.0, 0.0], [0.0, 9.838, 0.0], [0.129, -0.155, 10.243]], "fractional_positions": {"Al": "0.9741 0.0109 0.9714; 0.4660 0.5048 0.4818", "Zr": "0.9815 0.9883 0.5072; 0.0161 0.7647 0.7585; 0.0148 0.7650 0.2513; 0.9851 0.4878 0.0018; 0.9890 0.4927 0.4996; 0.0198 0.2600 0.7467; 0.0161 0.2518 0.2461; 0.7630 0.9878 0.7532; 0.7704 0.9877 0.2479; 0.7393 0.7594 0.0039; 0.7310 0.7493 0.5008; 0.7668 0.4900 0.2541; 0.7338 0.2528 0.0061; 0.7363 0.2610 0.5017; 0.4883 0.9904 0.9973; 0.4856 0.9897 0.5036; 0.5140 0.7495 0.7435; 0.5159 0.7601 0.2500; 0.4833 0.4886 0.0057; 0.5166 0.2642 0.7487; 0.2667 0.9881 0.7561; 0.2658 0.9887 0.2487; 0.2328 0.7620 0.0027; 0.2336 0.7592 0.5017; 0.2718 0.4909 0.7473; 0.2636 0.4910 0.2509; 0.2313 0.2509 0.9982; 0.2401 0.2595 0.4987", "Ta": "0.7706 0.4864 0.7546; 0.5167 0.2667 0.2600", "O": "0.8715 0.8632 0.8834; 0.8793 0.8499 0.6308; 0.8671 0.8544 0.3810; 0.8772 0.8461 0.1317; 0.9331 0.5856 0.8168; 0.8139 0.5835 0.5789; 0.9333 0.5901 0.3223; 0.8127 0.5818 0.0682; 0.8644 0.3543 0.8718; 0.8896 0.3586 0.6267; 0.8676 0.3546 0.3756; 0.8818 0.3495 0.1250; 0.9355 0.0900 0.8132; 0.8132 0.0903 0.5739; 0.9315 0.0888 0.3237; 0.8235 0.0809 0.0590; 0.6186 0.8839 0.8720; 0.6306 0.8897 0.6229; 0.6193 0.9012 0.3730; 0.6327 0.8985 0.1227; 0.6911 0.6524 0.8095; 0.5614 0.6437 0.5602; 0.6855 0.6637 0.3155; 0.5677 0.6601 0.0678; 0.6256 0.4020 0.8807; 0.6530 0.3863 0.6426; 0.6045 0.4001 0.3900; 0.6278 0.3939 0.1364; 0.6792 0.1561 0.8301; 0.5680 0.1607 0.5688; 0.6826 0.1740 0.3087; 0.5638 0.1628 0.0816; 0.3686 0.8516 0.8750; 0.3816 0.8520 0.6256; 0.3692 0.8595 0.3748; 0.3874 0.8537 0.1234; 0.4368 0.5861 0.8242; 0.3180 0.5872 0.5608; 0.4338 0.5902 0.3195; 0.3140 0.5858 0.0706; 0.3702 0.3516 0.8764; 0.3964 0.3648 0.6188; 0.3724 0.3594 0.3747; 0.3860 0.3455 0.1323; 0.4381 0.0869 0.8155; 0.3162 0.0889 0.5692; 0.4388 0.1026 0.3181; 0.3163 0.0831 0.0629; 0.1118 0.9073 0.8897; 0.1300 0.8985 0.6325; 0.1185 0.9003 0.3813; 0.1397 0.8862 0.1364; 0.1862 0.6671 0.8146; 0.0646 0.6642 0.5715; 0.1825 0.6613 0.3218; 0.0644 0.6579 0.0681; 0.1196 0.3985 0.8726; 0.1388 0.3970 0.6225; 0.1183 0.3938 0.3726; 0.1321 0.3899 0.1229; 0.1886 0.1657 0.8114; 0.0667 0.1640 0.5631; 0.1884 0.1640 0.3124; 0.0631 0.1469 0.0579"}}, "notes_on_the_results": {"doubts": ["The methods disagree widely on the polar phase's e33, in C/m²: from -1.27 to -0.56.", "In r²SCAN+rVV10, r²SCAN and PBEsol the tetragonal cell has distorted with the cell's own period, and only 75 to 79% of the Hf and Zr that could have eight bonds keep them. That can halve its permittivity. The other methods are in a less distorted form."]}, "run_times": ["one phase's search with PET-MAD, and its r²SCAN+rVV10 relaxations in our DFT code, 6 runs (96 atoms): 226 to 696 s each on 8 vCPUs (AMD EPYC).", "one phase's r²SCAN+rVV10 relaxations in our DFT code as a clamped film, with starts and steps from PET-MAD, 3 runs (96 atoms): 174 to 1,174 s each on 8 vCPUs (Intel Xeon).", "r²SCAN+rVV10 relaxations and responses to fields and strains, for 3 phases, in our DFT code (96 atoms): 2,849 s on 16 vCPUs (Intel Xeon).", "the phases relaxed again in r²SCAN, in our DFT code, with steps from PET-MAD (96 atoms): 199 s on 8 vCPUs (AMD EPYC).", "r²SCAN relaxations and responses to fields and strains, for 3 phases, in our DFT code (96 atoms): 1,452 s on 16 vCPUs (Intel Xeon).", "the phases relaxed again in PBEsol, in our DFT code, with steps from PET-MAD (96 atoms): 290 s on 8 vCPUs (Intel Xeon).", "PBEsol relaxations and responses to fields and strains, for 3 phases, in our DFT code (96 atoms): 1,075 s on 16 vCPUs (AMD EPYC).", "the phases relaxed again in LDA, in our DFT code, with steps from PET-MAD (96 atoms): 411 s on 8 vCPUs (Intel Xeon).", "LDA relaxations and responses to fields and strains, for 3 phases, in our DFT code (96 atoms): 1,681 s on 16 vCPUs (AMD EPYC 9755).", "HSE06 single points in our DFT code, with a search for lower electronic states (96 atoms): 1,136 s on 16 vCPUs (AMD EPYC)."]}